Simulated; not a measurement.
{"formula": "CaSn(PO4)2", "space_group": "C2/m", "property": "large polarons", "method": {"name": "r²SCAN, by Fröhlich's model and Feynman's solution of it, from the band masses, the Born charges and the vibrations at Γ", "program": "dft", "known_error": "In our tests on six simple semiconductors and halides, the electrons' coupling lay within 20% of the value that follows from measurements in five (listed by Devreese, arXiv:cond-mat/0004497) and was half of it in CuCl (whose measured phonon we took from memory), and holes, edges of d or f bands and compounds of Pb, Bi or Po weren't tested."}, "notes": ["Spin–orbit coupling is left out. Where an edge is made of the levels of Sn, other than s levels, it can change that carrier's mass severalfold, and the other values change with the mass.", "Masses are in electron masses, at the polar phonons' energy from each band edge, and α is the Fröhlich coupling. The model leaves out short-range forces, which can trap a carrier whatever its α.", "Here k is in the reciprocal vectors of the cell that is given.", "The remaining notes are on the crystal's structure and ground state.", "The gap in r²SCAN is typically 20 to 30% too narrow, by our tests."], "caution": "Some of these results are doubtful; see the notes after them.", "values": {"electron_frohlich_coupling": null, "electron_polaron_binding_meV": null, "electron_polaron_mass_m_e": null, "hole_frohlich_coupling": null, "hole_polaron_binding_meV": null, "hole_polaron_mass_m_e": null, "mean_longitudinal_polar_phonon_meV": null}, "structure": {"cell": {"a": 7.995, "b": 5.278, "c": 7.177, "beta": 91.45}, "sites": [["Ca", "2a", 0, 0, 0], ["Sn", "2c", 0, 0, 0.5], ["P", "4i", 0.3613, 0, 0.7274], ["O", "4i", 0.247, 0, 0.5527], ["O", "4i", 0.2791, 0, 0.9124], ["O", "8j", 0.0257, 0.2588, 0.2861]], "relaxed_in": "r²SCAN", "starting_structure": "a calculated one, made by putting other elements into a structure from the Materials Project or the Crystallography Open Database and relaxing it with the learned potential PET-OMat"}, "ground_state": {"method": "r²SCAN", "program": "dft", "energy_above_hull_meV_per_atom": 2, "magnetic_order": "none"}, "notes_on_the_results": {"notes": ["A polar vibration is so soft that the coupling depends on small errors in the forces. The lowest polar one lies at 23 cm⁻¹, and its kinetic energy is 51% Ca and 46% O. Adding (2.5 meV)² to the square of each vibration's energy changes the coupling by more than our limit of 8%.", "ε∞ is 2.83 and ε₀ is too large to be sure of, and 1/ε∞ − 1/ε₀, as a mean over directions, is 0.296. The longitudinal polar modes that screen most lie between 6 and 146 meV. One mean stands for them only roughly. Of all this, only ε∞ counts as a value.", "Electrons, at Γ: the conductivity mass is 0.66, and α uses ⟨√m⟩² = 0.68. Summed over the polar modes, α is 5.75, and with a mean phonon of 34 meV the length √(ħ/2mω) is 12.9 Å. The polaron is bound by 216 meV, and its mass is 4.6. The polaron's binding and mass are unsure, since so strongly coupled a carrier may well trap itself and hop, which a large polaron's model doesn't describe. None of these numbers for the electrons counts as a value, since they rest on that soft vibration.", "Holes, at the zone-boundary point k = (1, 0, 0): the conductivity mass is 2.1, and α uses ⟨√m⟩² = 2.4. Summed over the polar modes, α is 10.73, and with a mean phonon of 34 meV the length √(ħ/2mω) is 6.8 Å. The polaron is bound by 516 meV, and its mass is 830. With the band's anisotropy, the coupling is taken to add to the polaron's mass as α = 12.91 would in a round band. By direction and band, the masses run from about 1.4 to 11 or more, so one mass stands for them only roughly. The polaron's binding and mass are unsure, since so strongly coupled a carrier may well trap itself and hop, which a large polaron's model doesn't describe. None of these numbers for the holes counts as a value, since they rest on that soft vibration, and since in r²SCAN another valley at the zone-boundary point k = (0, 0, 0.5), or a flat stretch of the band, lies within 0.05 eV of their edge, and the model leaves that out.", "The lowest vibration at Γ, at 23 cm⁻¹, is too near zero to tell whether the crystal would distort."]}, "run_times": {"this_property": ["r²SCAN DFPT Γ-point phonons, permittivity and Born charges with their ground state (12 atoms, 60 k-points, further k-points of its own for the field's response): 19 s on 16 vCPUs (AMD EPYC).", "r²SCAN single point with band energies, 4 runs (12 atoms, 60 k-points): from 7 s (bands at 15 k-points) to 19 s (bands at 105 k-points) on 4 vCPUs (AMD EPYC), summing to 53 s.", "Together these used 8.6 vCPU-minutes."]}}